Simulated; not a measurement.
{"formula": "CuInO2", "space_group": "P6_3/mmc", "property": "surface energy and band edges", "of": {"face": "(1 0 -1 1)", "termination": "half a plane of In, with O at 0.72 Å beneath it as cut"}, "method": {"name": "r²SCAN on a slab, with HSE06 for the band edges that are marked so", "program": "dft", "known_error": "In our tests on ten faces, ionisation energies were on average 0.4 eV off in HSE06 and 0.8 in r²SCAN, and up to 1.1 and 1.7 too low (MgO), and seven faces' affinities 0.3 and 0.4 eV off on average, and up to 0.9 and 1.2; the surface energy is untested."}, "notes": ["The band edges given are the crystal's own.", "The surface stress is rough: in our test on one face of a metal, it went from 0.8 to 1.9 N/m with the mesh and the thickness.", "The cut leaves half of one plane on each side, and a face that ends in a whole plane can have very different values.", "The cut breaks 12.7 In–O (2.18 Å) bonds per nm², for the two new faces together.", "The slab is bare and stoichiometric. A learned potential (PET-OMat) chose its cut and starting positions, from which r²SCAN relaxed it, with its middle held. A reconstruction may have been missed.", "The remaining notes are on the crystal's structure and ground state.", "r²SCAN binds monovalent Cu in oxides too weakly against divalent Cu and the metal, by about 0.1 eV for each Cu atom in our test against measurement. So it makes Cu₂O unstable against CuO and Cu, though the real one is stable.", "r²SCAN puts Cu's and Ag's filled d levels too high, so such a compound's gap is typically 0.8 to 1.5 eV too narrow, and can close."], "caution": "Some of these results are doubtful; see the notes after them.", "values": {"surface_energy_J_per_m2": 1.19, "ionisation_energy_eV": 4.88, "electron_affinity_eV": 4.21, "ionisation_energy_hse06_eV": 4.9, "electron_affinity_hse06_eV": 3.22, "work_function_eV": 4.87, "gap_at_face_eV": 0.0, "tensile_surface_stress_averaged_over_directions_N_per_m": 0.4, "outer_atoms_move_out_from_slab_middle_A": {"In": -0.2}}, "structure": {"cell": {"a": 3.307, "c": 11.545}, "sites": [["Cu", "2c", "1/3", "2/3", 0.25], ["In", "2a", 0, 0, 0], ["O", "4f", "1/3", "2/3", 0.0916]], "relaxed_in": "r²SCAN", "starting_structure": "a calculated one from the Open Quantum Materials Database", "slab": {"atoms": 96, "thickness_A": 16.7, "surface_cell": {"a": 6.61, "b": 12.01, "gamma": 82.1}}}, "ground_state": {"method": "r²SCAN", "program": "dft", "energy_above_hull_meV_per_atom": 21, "magnetic_order": "none"}, "notes_on_the_results": {"notes": ["The face has states of its own at the Fermi level. Moments or a larger reconstruction could open a gap and lower the energy.", "HSE06 was run on a mesh that is coarse for a slab with no gap, so its band edges are less sure.", "HSE06 changes the step in potential across the face by 0.8 eV, far more than usual, so its band edges are less sure."]}, "run_times": {"this_property": ["The learned potential PET-OMat, first guess at the structure, which DFT may not use (8 atoms): 9 s on 4 vCPUs (AMD EPYC).", "The learned potential PET-OMat, screening and relaxations of candidate slabs, 3 runs (at most 128 atoms): from 95 s (1 face) to 9.0 min (13 faces) on 16 vCPUs, summing to 12 min.", "r²SCAN relaxation in a fixed cell, 7 runs (cell with vacuum): from 21 s (32 atoms, 14 k-points, 4 steps) to 1.9 min (96 atoms, 18 k-points, 4 steps) on 16 vCPUs, summing to 6.2 min.", "r²SCAN single point, 9 runs: from 14 s (32 atoms, 10 k-points, cell with vacuum) to 3.2 min (96 atoms, 45 k-points, cell with vacuum) on 16 vCPUs (AMD EPYC), summing to 9.4 min.", "r²SCAN single point, 3 runs: from 10 s (8 atoms, 324 k-points) to 38 s (32 atoms, 10 k-points, cell with vacuum) on 4 vCPUs (AMD EPYC), summing to 62 s.", "r²SCAN single point with band energies, 3 runs (cell with vacuum): from 40 s (48 atoms, 27 k-points, bands at 23 k-points) to 4.8 min (96 atoms, 45 k-points, bands at 17 k-points) on 16 vCPUs (AMD EPYC), summing to 6.6 min.", "r²SCAN single point with band energies, 2 runs (8 atoms, bands at 1 k-point): 5 s (192 k-points) and 5 s (243 k-points) on 4 vCPUs (AMD EPYC).", "HSE06 single point with band energies (8 atoms, 192 k-points, bands at 2 k-points): 13 s on 16 vCPUs (AMD EPYC).", "HSE06 single point, 3 runs (cell with vacuum): from 65 s (32 atoms, 10 k-points) to 10 min (64 atoms, 8 k-points) on 16 vCPUs (AMD EPYC), summing to 12 min.", "Together these used 13 vCPU-hours.", "These runs were for 3 cuts of its faces together."]}}